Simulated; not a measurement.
{"formula": "Ca3AsCl3", "space_group": "Pm-3m", "property": "dielectric response", "method": {"name": "r²SCAN perturbation theory for the field, and r²SCAN+rVV10 finite displacements for the vibrations, at 0 K", "program": "dft", "known_error": "In our tests against measurements, in r²SCAN, electronic permittivities of main-group and closed-shell compounds were typically 4% too high (65 crystals), and static ones under 20 were 4% off (85, mostly measured at room temperature)."}, "notes": ["The indices and the reflectance, at normal incidence, hold well below the gap and above the vibrations, and the polarisability is by Clausius and Mossotti's relation.", "Tensors have x along a and y in the plane of a and b, and a Born tensor is that of the atom at its site's listed position, with a row for each direction of the field.", "The listed frequencies are harmonic, at Γ and transverse, with each degenerate set given once. Stability away from Γ wasn't calculated.", "The remaining notes are on the crystal's structure and ground state.", "The gap in r²SCAN+rVV10 is typically 20 to 30% too narrow, by our tests."], "values": {"static_permittivity": 9.33, "electronic_permittivity": 4.12, "ionic_permittivity": 5.2, "refractive_index": 2.03, "principal_refractive_indices": [2.031, 2.031, 2.031], "birefringence": 0.0, "reflectance_below_the_gap": 0.116, "electronic_polarisability_Å3_per_formula_unit": 22.7, "static_permittivity_tensor": [[9.33, 0, 0], [0, 9.33, 0], [0, 0, 9.33]], "electronic_permittivity_tensor": [[4.12, 0, 0], [0, 4.12, 0], [0, 0, 4.12]], "born_charges_e": [{"site": "Ca", "mean": 2.3, "tensor": [[2.89, 0, 0], [0, 2.01, 0], [0, 0, 2.01]]}, {"site": "As", "mean": -2.73}, {"site": "Cl", "mean": -1.39, "tensor": [[-0.52, 0, 0], [0, -1.83, 0], [0, 0, -1.83]]}], "infrared_active_frequencies_cm-1": [74, 138, 186, 249], "permittivity_that_each_adds": [0.33, 0.71, 3.18, 0.98], "other_optical_frequencies_cm-1": [91, 184], "highest_polar_longitudinal_frequency_cm-1": 304}, "structure": {"cell": {"a": 5.716}, "sites": [["Ca", "3c", 0, 0.5, 0.5], ["As", "1b", 0.5, 0.5, 0.5], ["Cl", "3d", 0.5, 0, 0]], "relaxed_in": "r²SCAN+rVV10", "starting_structure": "a calculated one from the Materials Project"}, "ground_state": {"method": "r²SCAN+rVV10", "program": "dft", "energy_above_hull_meV_per_atom": 0, "magnetic_order": "none"}, "notes_on_the_results": {"notes": ["Of the 5.20 that the ions add to the mean permittivity, 3.18 comes from the vibration at 186 cm⁻¹ (kinetic energy 68% Cl and 32% Ca), 0.98 from that at 249 cm⁻¹ (71% Ca and 28% As) and 0.71 from that at 138 cm⁻¹ (52% Ca, 36% As and 12% Cl). The lowest vibration that adds 0.1 or more is at 74 cm⁻¹ (85% Cl and 11% As), and adds 0.33. The polar vibrations' mean frequency, weighted by what each adds and taken over inverse squares, is 159 cm⁻¹.", "The lowest optical vibration's kinetic energy is 85% Cl and 11% As, and the highest one's 71% Ca and 28% As.", "The structure's symmetry forbids piezoelectricity."]}, "run_times": {"this_property": ["r²SCAN+rVV10 finite-difference Γ-point phonons with their ground state (7 atoms, 5×5×5 k-mesh): 16 s on 16 vCPUs (AMD EPYC).", "r²SCAN DFPT permittivity and Born charges with their ground state (7 atoms, 5×5×5 k-mesh, further k-points of its own for the field's response): 20 s on 4 vCPUs (AMD EPYC).", "Together these used 5.6 vCPU-minutes."]}}